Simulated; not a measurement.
{"material": "Sn(100) on Ta₂O₅(111) (B-type pentoxide structure)", "family": "metal films on oxides and halides", "design": {"metal": "Sn(100)", "substrate": "Ta2O5(111)"}, "interface": "Sn(100) on Ta₂O₅(111) (B-type pentoxide structure)", "metal_structure": "β-tin", "model": "A clean film on a clean face, at 0 K. It is strained to a common cell with at least six of its atoms to a layer, and never to a smaller one or a multiple of that, even where the two lattices match, so it usually meets the face at many different sites. The work of adhesion is the work to part them, or twice the metal's surface energy if that is less. The contact angle follows from it by the Young–Dupré equation.", "method": "r²SCAN+rVV10 with PAW at 450 eV, in the DFT code. The learned potential PET-MAD searched for the face's reconstruction and the film's placing, and DFT relaxed the lowest that it found, with the ceramic's lower half held and the film's outer layers rigid. There is no dipole correction. Each material's crystal and surface energy, and an insulator's band edges, were calculated once beforehand, and aren't among this design's timed runs.", "check_against_measurements": {"summary": "The work of adhesion was compared with published wetting, mostly read at second hand (Harding 1970, Ogino 1973, Li 1992, Gladkikh 2015, and others). Nearly all is of liquid drops, whose works were divided by 0.78, the median ratio of the liquids' measured tensions to the calculated surface energies. On 46 pairs, changes were 0.73 J/m² off, against 0.84 for predicting none, but changes of substrate alone were no better than predicting none, and Fe, Co and Ni on silica came out about 1 J/m² too low. So the least change is supported only for a change of metal. A single contact angle, fitted to all pairs, does better, at 0.60. Pairs that reacted in the laboratory were left out, though some are allowed here, such as Ti on MgO. The angle was not scored, and the height and the barrier are unchecked. Three pairs that were found later, on Y₂O₃ and BaTiO₃, were missed by 0.4 to 0.6 J/m², and leave those figures nearly as they are. Only 16 of the listed crystals were compared, so the rest are unchecked, as are films of Sb, Bi and compounds.", "properties": {"work of adhesion": {"bar": "missed, with an error in a change of 0.73 J/m² where at most 0.45 was allowed, and 73% of signs right where 80% were needed", "least_change_taken_as_resolved": "0.8 J/m²"}}, "failed": {"a work of adhesion's change between two substrates": "an error in a change of 0.68 J/m², against a bar of 0.45 and 0.60 for predicting no change"}}, "known_limit": "The work to part is the strained film's, while the metal's surface energy is the unstrained one. The contact angle, the cap on the work of adhesion and any interface energy therefore mix the two, and may be biased where the strain changes the film's area by over 5%, as it does in this cell. The size of that bias wasn't calculated.", "warnings": ["There is no Hubbard U, and no spin unless the metal is a magnet, so electrons that pass to the oxide's cations are poorly described."], "work_of_adhesion_J_per_m2": 0.46, "work_to_part_J_per_m2": 0.46, "work_to_part_before_sides_relax_J_per_m2": 0.72, "work_to_part_by_PET_MAD_J_per_m2": 0.17, "given_back_as_sides_relax_J_per_m2": {"film": 0.05, "ceramic": 0.22}, "contact_angle_degrees": 103, "metal_surface_energy_J_per_m2": 0.59, "ceramic_surface_energy_mean_of_both_faces_J_per_m2": 1.17, "first_layer_above_highest_ceramic_atom_angstrom": 2.17, "first_layer_to_nearest_ceramic_atom": {"Sn–O": {"least_angstrom": 2.15, "mean_angstrom": 3.05, "film_atoms": 10, "film_atoms_near_the_least": 1, "near_means_within_angstrom": 0.35}, "Sn–Ta": {"least_angstrom": 3.06, "mean_angstrom": 3.69, "film_atoms": 10, "film_atoms_near_the_least": 2, "near_means_within_angstrom": 0.35}}, "in_the_top_angstrom_of_a_cell_of_the_bare_face": "5 O and 2 Ta", "area_angstrom2": 100.1, "film_principal_strains": [0.0547, 0.0257], "angle_as_laid_between_film_shortest_in_plane_bond_and_face_shortest_repeat_degrees": 13.6, "k_mesh": [4, 2, 1], "electron_barrier_with_HSE06_edges_eV": 1.14, "ceramic_HSE06_gap_on_its_mesh_eV": 4.79, "barrier_range_over_the_middle_atoms_eV": 0.4, "barrier_definition": "The bulk's HSE06 conduction edge, lined up on the electrostatic potential at the slab's middle atoms, less the slab's r²SCAN+rVV10 Fermi level. The range is the span of those atoms' line-ups. That span is between single sites of a thin, relaxed slab, and isn't the mean's error. In 173 test designs the innermost atoms alone moved the mean by at most about 0.25 eV.", "bulk_HSE06_and_r2SCAN_edges_seconds_on_16_CPUs": 100, "crystals": ["Ta₂O₅ is indexed in C2/c, with a = 12.782 Å, b = 4.846 Å, c = 5.512 Å, β = 104.2°, as DFT relaxed it. It started from the Crystallography Open Database's entry 1528678, of Nb2O5, which PET-MAD relaxed first."], "structure_relaxed_by_PET_MAD": {"cell_angstrom": [[6.835, 0.0, 0.0], [-0.906, 14.651, 0.0], [0.0, 0.0, 31.586]], "elements": ["O", "O", "O", "O", "O", "O", "Ta", "Ta", "O", "O", "Ta", "Ta", "O", "O", "O", "O", "Ta", "Ta", "O", "O", "Ta", "Ta", "O", "O", "O", "O", "O", "O", "O", "O", "O", "O", "O", "O", "Ta", "Ta", "O", "O", "Ta", "Ta", "O", "O", "O", "O", "Ta", "Ta", "O", "O", "Ta", "Ta", "O", "O", "O", "O", "O", "O", "O", "O", "O", "O", "O", "O", "Ta", "Ta", "O", "O", "Ta", "Ta", "O", "O", "O", "O", "Ta", "Ta", "O", "O", "Ta", "Ta", "O", "O", "O", "O", "O", "O", "Sn", "Sn", "Sn", "Sn", "Sn", "Sn", "Sn", "Sn", "Sn", "Sn", "Sn", "Sn", "Sn", "Sn", "Sn", "Sn", "Sn", "Sn", "Sn", "Sn", "Sn", "Sn", "Sn", "Sn", "Sn", "Sn", "Sn", "Sn", "Sn", "Sn", "Sn", "Sn", "Sn", "Sn", "Sn", "Sn", "Sn", "Sn", "Sn", "Sn"], "positions_angstrom": [[2.643, 1.044, 5.5], [2.19, 8.37, 5.5], [-0.392, 14.304, 5.936], [0.061, 6.979, 5.936], [0.587, 2.85, 6.247], [0.134, 10.175, 6.247], [2.49, 2.67, 6.421], [2.038, 9.995, 6.421], [4.475, 2.781, 6.409], [4.022, 10.106, 6.409], [2.071, 6.576, 6.381], [1.618, 13.901, 6.381], [2.413, 4.797, 5.952], [1.961, 12.122, 5.952], [5.806, 4.953, 7.202], [5.353, 12.278, 7.202], [5.96, 3.128, 7.468], [5.508, 10.454, 7.468], [3.934, 6.97, 7.013], [3.481, 14.296, 7.013], [5.79, 6.835, 7.433], [5.337, 14.161, 7.433], [1.188, 6.394, 7.989], [0.735, 13.72, 7.989], [2.382, 2.05, 8.139], [1.929, 9.376, 8.139], [6.637, 1.28, 8.318], [6.184, 8.605, 8.318], [0.588, 3.772, 9.036], [0.135, 11.097, 9.036], [4.845, 3.111, 9.109], [4.392, 10.436, 9.109], [5.779, 6.126, 9.492], [5.326, 13.452, 9.492], [1.007, 5.528, 9.813], [0.554, 12.854, 9.813], [2.915, 5.445, 9.83], [2.462, 12.77, 9.83], [1.219, 1.891, 9.84], [0.767, 9.217, 9.84], [1.555, 0.135, 10.263], [1.102, 7.46, 10.263], [4.431, 0.711, 10.404], [3.978, 8.036, 10.404], [4.34, 6.29, 10.805], [3.895, 13.589, 10.79], [2.625, 2.694, 10.857], [2.149, 10.055, 10.82], [4.549, 2.656, 10.811], [4.072, 10.005, 10.832], [6.561, 2.085, 11.134], [6.118, 9.386, 11.212], [0.634, 5.034, 11.569], [0.234, 12.402, 11.583], [4.922, 4.38, 11.669], [4.503, 11.733, 11.645], [5.704, 6.902, 12.401], [5.24, 14.21, 12.312], [3.098, 6.136, 12.462], [2.69, 13.396, 12.507], [4.514, 1.765, 12.863], [3.869, 9.114, 12.69], [6.54, 1.31, 13.175], [6.101, 8.7, 13.225], [1.637, 1.206, 13.065], [1.117, 8.594, 13.679], [6.346, 5.009, 13.2], [5.975, 12.41, 13.209], [6.574, 3.178, 13.601], [6.125, 10.603, 13.526], [2.837, 3.495, 14.513], [2.604, 10.86, 14.546], [3.091, 1.708, 14.047], [2.96, 9.016, 14.286], [0.959, 5.514, 14.266], [0.602, 12.89, 14.293], [2.953, 5.549, 14.168], [2.597, 12.887, 14.232], [4.85, 5.268, 14.41], [4.494, 12.729, 14.445], [6.4, 0.732, 14.904], [5.006, 8.6, 14.757], [2.531, 14.753, 14.989], [2.874, 7.195, 15.092], [6.012, 7.565, 17.574], [7.514, 4.733, 17.508], [4.53, 10.529, 17.611], [9.891, 13.325, 17.76], [8.106, 16.582, 17.656], [8.631, 9.12, 17.66], [10.212, 6.157, 17.852], [7.082, 12.18, 17.557], [5.608, 14.91, 16.942], [4.136, 17.57, 17.699], [9.444, 7.569, 20.346], [4.254, 4.429, 20.288], [7.952, 10.42, 20.277], [6.43, 13.327, 20.287], [4.96, 16.109, 20.279], [6.696, 6.263, 20.271], [7.308, 18.092, 20.254], [5.174, 9.206, 20.281], [10.514, 12.04, 20.361], [8.906, 15.09, 20.177], [6.205, 7.247, 23.153], [7.753, 4.317, 23.153], [4.657, 10.177, 23.153], [9.944, 13.107, 23.153], [8.396, 16.037, 23.153], [8.462, 9.444, 23.153], [10.01, 6.514, 23.153], [6.914, 12.375, 23.153], [5.366, 15.305, 23.153], [3.817, 18.235, 23.153], [9.623, 7.247, 26.086], [4.336, 4.317, 26.086], [8.074, 10.177, 26.086], [6.526, 13.107, 26.086], [4.978, 16.037, 26.086], [6.592, 6.514, 26.086], [7.235, 18.235, 26.086], [5.044, 9.444, 26.086], [10.331, 12.375, 26.086], [8.783, 15.305, 26.086]]}, "structure_relaxed_by_DFT": {"cell_angstrom": [[6.835, 0.0, 0.0], [-0.906, 14.651, 0.0], [0.0, 0.0, 31.586]], "elements": ["O", "O", "O", "O", "O", "O", "Ta", "Ta", "O", "O", "Ta", "Ta", "O", "O", "O", "O", "Ta", "Ta", "O", "O", "Ta", "Ta", "O", "O", "O", "O", "O", "O", "O", "O", "O", "O", "O", "O", "Ta", "Ta", "O", "O", "Ta", "Ta", "O", "O", "O", "O", "Ta", "Ta", "O", "O", "Ta", "Ta", "O", "O", "O", "O", "O", "O", "O", "O", "O", "O", "O", "O", "Ta", "Ta", "O", "O", "Ta", "Ta", "O", "O", "O", "O", "Ta", "Ta", "O", "O", "Ta", "Ta", "O", "O", "O", "O", "O", "O", "Sn", "Sn", "Sn", "Sn", "Sn", "Sn", "Sn", "Sn", "Sn", "Sn", "Sn", "Sn", "Sn", "Sn", "Sn", "Sn", "Sn", "Sn", "Sn", "Sn", "Sn", "Sn", "Sn", "Sn", "Sn", "Sn", "Sn", "Sn", "Sn", "Sn", "Sn", "Sn", "Sn", "Sn", "Sn", "Sn", "Sn", "Sn", "Sn", "Sn"], "positions_angstrom": [[2.643, 1.044, 5.5], [2.19, 8.37, 5.5], [-0.392, 14.304, 5.936], [0.061, 6.979, 5.936], [0.587, 2.85, 6.247], [0.134, 10.175, 6.247], [2.49, 2.67, 6.421], [2.038, 9.995, 6.421], [4.475, 2.781, 6.409], [4.022, 10.106, 6.409], [2.071, 6.576, 6.381], [1.618, 13.901, 6.381], [2.413, 4.797, 5.952], [1.961, 12.122, 5.952], [5.806, 4.953, 7.202], [5.353, 12.278, 7.202], [5.96, 3.128, 7.468], [5.508, 10.454, 7.468], [3.934, 6.97, 7.013], [3.481, 14.296, 7.013], [5.79, 6.835, 7.433], [5.337, 14.161, 7.433], [1.188, 6.394, 7.989], [0.735, 13.72, 7.989], [2.382, 2.05, 8.139], [1.929, 9.376, 8.139], [6.637, 1.28, 8.318], [6.184, 8.605, 8.318], [0.588, 3.772, 9.036], [0.135, 11.097, 9.036], [4.845, 3.111, 9.109], [4.392, 10.436, 9.109], [5.779, 6.126, 9.492], [5.326, 13.452, 9.492], [1.007, 5.528, 9.813], [0.554, 12.854, 9.813], [2.915, 5.445, 9.83], [2.462, 12.77, 9.83], [1.219, 1.891, 9.84], [0.767, 9.217, 9.84], [1.555, 0.135, 10.263], [1.102, 7.46, 10.263], [4.431, 0.711, 10.404], [3.978, 8.036, 10.404], [4.338, 6.293, 10.815], [3.886, 13.595, 10.808], [2.623, 2.691, 10.844], [2.153, 10.042, 10.831], [4.552, 2.65, 10.833], [4.078, 9.997, 10.845], [6.563, 2.101, 11.114], [6.124, 9.404, 11.151], [0.636, 5.029, 11.552], [0.233, 12.393, 11.562], [4.91, 4.392, 11.652], [4.515, 11.728, 11.626], [5.706, 6.9, 12.327], [5.242, 14.209, 12.298], [3.082, 6.227, 12.423], [2.668, 13.404, 12.423], [4.505, 1.804, 12.878], [3.99, 9.158, 12.73], [6.489, 1.31, 13.207], [6.08, 8.678, 13.212], [1.597, 1.2, 13.158], [1.16, 8.582, 13.571], [6.337, 5.015, 13.194], [5.964, 12.389, 13.199], [6.591, 3.208, 13.612], [6.176, 10.585, 13.516], [2.781, 3.62, 14.25], [2.539, 10.878, 14.402], [3.046, 1.748, 14.125], [2.881, 9.016, 14.268], [0.919, 5.642, 14.22], [0.574, 12.923, 14.261], [2.927, 5.593, 14.117], [2.577, 12.888, 14.158], [4.837, 5.333, 14.354], [4.479, 12.68, 14.39], [6.274, 0.748, 14.903], [5.126, 8.49, 14.763], [2.585, 14.678, 14.89], [2.881, 7.229, 15.104], [6.052, 7.697, 17.327], [7.648, 4.742, 17.271], [4.606, 10.571, 17.287], [9.988, 13.355, 17.558], [8.159, 16.685, 17.059], [8.585, 9.375, 17.227], [10.472, 5.917, 17.482], [7.206, 12.148, 17.26], [5.676, 14.887, 16.972], [4.186, 17.783, 17.314], [9.566, 7.572, 19.837], [4.352, 4.506, 20.066], [8.067, 10.456, 19.965], [6.576, 13.329, 20.009], [4.922, 16.322, 19.975], [6.85, 6.234, 19.958], [7.432, 18.06, 19.96], [5.286, 9.221, 19.979], [10.706, 11.977, 20.074], [8.925, 15.272, 19.672], [6.35, 7.183, 22.823], [7.898, 4.253, 22.823], [4.802, 10.113, 22.823], [10.089, 13.043, 22.823], [8.541, 15.973, 22.823], [8.606, 9.381, 22.823], [10.154, 6.45, 22.823], [7.058, 12.311, 22.823], [5.51, 15.241, 22.823], [3.962, 18.171, 22.823], [9.768, 7.183, 25.756], [4.481, 4.253, 25.756], [8.219, 10.113, 25.756], [6.671, 13.043, 25.756], [5.123, 15.974, 25.756], [6.737, 6.451, 25.756], [7.38, 18.171, 25.756], [5.189, 9.381, 25.756], [10.476, 12.311, 25.756], [8.928, 15.241, 25.756]]}, "run_times": ["search of a film's placings with PET-MAD (124 atoms): 78 s on 16 vCPUs (Intel Xeon).", "r²SCAN+rVV10 relaxation of a slab, 5 runs (40 to 124 atoms): 63 to 1,246 s each on 16 vCPUs (AMD EPYC).", "r²SCAN+rVV10 levels of a slab (124 atoms): 89 s on 16 vCPUs (AMD EPYC)."]}